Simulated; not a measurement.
{"formula": "YF3", "space_group": "Pnma", "property": "Seebeck coefficient against doping and temperature", "of": {"carriers": "holes"}, "method": {"name": "Boltzmann equation at a constant relaxation time, on r²SCAN's bands with spin–orbit coupling", "program": "The DFT code and BoltzTraP2 26.3.1", "known_error": "In our only tests with gaps over 1 eV in r²SCAN, on three oxides and TiCoSb, whose gaps reach 2.2 eV, it fell short of all 14 measured coefficients, typically by a third."}, "notes": ["BoltzTraP2 interpolated the bands from 105 k-points that symmetry leaves distinct, and misses further points near the edges by about 2 meV.", "Each mass is that of one parabolic band with as many holes and the same conductivity or Seebeck coefficient.", "The values without an axis are for grains of all orientations side by side.", "While one sign of carrier conducts, the coefficient depends on how the relaxation time changes with energy, and not on its length. The second set of values has scattering in proportion to the density of states, which in doped crystals missed measurements by more, nearly always falling short, and sometimes had the wrong sign.", "Doping only moves the Fermi level in the static crystal's bands, which is crude at 10²¹ per cm³. Phonon drag and polarons are left out, and whether the crystal can be so doped or so heated isn't calculated.", "The remaining notes are on the crystal's structure and ground state.", "The gap of a halide in r²SCAN is typically 25 to 35% too narrow, by our tests."], "caution": "Some of these results are doubtful; see the notes after them.", "values": {"net_doping_per_cm3": [1e+18, 1e+19, 1e+20, 1e+21], "seebeck_coefficient_microvolt_per_K": {"300 K": [830, 632, 433, 236], "600 K": [886, 687, 489, 290], "900 K": [921, 722, 524, 326]}, "seebeck_coefficient_with_scattering_by_density_of_states_microvolt_per_K": {"300 K": [796, 597, 400, 206], "600 K": [877, 679, 480, 284], "900 K": [923, 725, 527, 330]}, "seebeck_coefficient_by_axis_microvolt_per_K": {"a": {"300 K": [819, 620, 422, 230], "600 K": [898, 700, 502, 306], "900 K": [945, 747, 549, 351]}, "b": {"300 K": [841, 642, 444, 246], "600 K": [877, 679, 480, 281], "900 K": [899, 701, 502, 303]}, "c": {"300 K": [810, 612, 414, 216], "600 K": [900, 701, 503, 308], "900 K": [952, 754, 556, 359]}}, "conductivity_over_relaxation_time_1e18_per_ohm_m_s": {"300 K": [0.0029, 0.029, 0.29, 2.8], "600 K": [0.002, 0.02, 0.2, 1.9], "900 K": [0.0016, 0.016, 0.16, 1.5]}, "conductivity_over_relaxation_time_by_axis_1e18_per_ohm_m_s": {"a": {"300 K": [0.00092, 0.0092, 0.092, 0.85], "600 K": [0.00064, 0.0064, 0.064, 0.62], "900 K": [0.00055, 0.0055, 0.055, 0.55]}, "b": {"300 K": [0.0053, 0.053, 0.53, 5.2], "600 K": [0.0037, 0.037, 0.37, 3.6], "900 K": [0.0027, 0.027, 0.27, 2.6]}, "c": {"300 K": [0.0024, 0.024, 0.24, 2.2], "600 K": [0.0016, 0.016, 0.16, 1.5], "900 K": [0.0014, 0.014, 0.14, 1.4]}}, "fermi_level_below_the_valence_band_top_eV": {"300 K": [-0.2, -0.14, -0.08, -0.01], "600 K": [-0.44, -0.33, -0.21, -0.08], "900 K": [-0.7, -0.53, -0.35, -0.17]}, "conductivity_mass_in_electron_masses": {"300 K": [9.7, 9.7, 9.8, 10], "600 K": [14, 14, 14, 15], "900 K": [18, 18, 18, 18]}, "seebeck_mass_in_electron_masses": {"300 K": [14, 14, 13, 13], "600 K": [10, 10, 10, 10], "900 K": [9.1, 9.1, 9.1, 9.0]}, "highest_power_factor_over_relaxation_time_1e10_W_per_m_K2_s": {"300 K": 15, "600 K": 16, "900 K": 16}, "doping_at_that_power_factor_per_cm3": {"300 K": 1e+21, "600 K": 1e+21, "900 K": 1e+21}, "seebeck_coefficient_at_that_power_factor_microvolt_per_K": {"300 K": 236, "600 K": 290, "900 K": 326}, "gap_of_these_bands_eV": 8.67}, "structure": {"cell": {"a": 6.376, "b": 6.863, "c": 4.377}, "sites": [["Y", "4c", 0.1311, 0.25, 0.062], ["F", "4c", 0.4774, 0.25, 0.9118], ["F", "8d", 0.1653, 0.5632, 0.8796]], "relaxed_in": "r²SCAN", "starting_structure": "a measured one from the Crystallography Open Database"}, "ground_state": {"method": "r²SCAN", "program": "dft", "energy_above_hull_meV_per_atom": 0, "magnetic_order": "none"}, "notes_on_the_results": {"notes": ["The holes are so heavy that they may hop rather than move in bands, which the calculation assumes.", "The bands have a gap of 8.67 eV, against a gap of 8.67 eV without spin–orbit coupling.", "Within 0.3 eV of their top, the valence bands have maxima at the zone-boundary point k = (0, 0, 0.5) (one valley, shared by 2 bands), at a point near k = (0.5, 0, 0.31) (2 valleys, 0.02 eV lower), at Γ (one valley, 0.03 eV lower), at Γ (one valley, 0.11 eV lower) and further off at other points. Here k is in the reciprocal axes of the conventional cell. Valleys with a barrier of under 15 meV between them count as one.", "The highest power factor is sought among the dopings of 10¹⁷ to 10²¹ per cm³ that give the coefficient the carriers' own sign, and leave the Fermi level within 0.5 eV of the gap. At 300, 600 and 900 K it is still rising at one of those limits."]}, "run_times": {"this_property": ["r²SCAN+SOC single point with band energies, 2 runs (16 atoms, 48 k-points): 62 s (bands at 85 k-points) and 77 s (bands at 48 k-points) on 16 vCPUs.", "BoltzTraP2, band interpolation and Boltzmann transport (16 atoms, 26 bands, 105 irreducible k-points): 7 s on 4 vCPUs (Intel Xeon).", "BoltzTraP2, band interpolation and search for valleys (16 atoms, 26 bands, 105 irreducible k-points): 2 s on 4 vCPUs (Intel Xeon).", "Together these used 38 vCPU-minutes."]}}